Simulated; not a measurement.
{"series": "Responses to fields and strains: Fluorite oxides with 6 Si on cation sites, in a cell of 32 formula units, stress-free", "what_changes": "the host", "about": "These values are gathered from the members' own records, and the series may have further members that aren't given here. A pair of members is compared in the methods that have both. The methods disagree on it if two put it in opposite orders, each by more than any stated margin, and it's otherwise too close to tell if one is within that margin. Signs are counted likewise. A percentage is null where the mean size is within the margin. Agreement between methods doesn't show that they're right.", "quantities": [{"quantity": "the tetragonal phase's mean static permittivity", "methods_and_checks": ["DFT, for one domain at 0 K, from structures that the learned potential PET-MAD proposed. Each functional has its own relaxations. Against measurements, the static permittivity of stress-free cells in r²SCAN+rVV10 had errors of −31 to +145% (8 values) in HfO2 and its alloys and −11 to +27% (6 values) in ZrO2 and its alloys."], "members": [{"member": "Hf0.5Zr0.5O2", "note": "In every method the tetragonal cell has distorted with the cell's own period, and only 42 to 50% of the Hf and Zr that could have eight bonds keep them. That can halve its permittivity. In r²SCAN+rVV10 the tetragonal cell would deform if it were wholly free, so its permittivity is only that of a held cell. The other methods weren't tested for that.", "PBEsol": 28.8, "LDA": 25.3, "HSE06": 23.7}, {"member": "HfO2", "note": "In every method the tetragonal cell has distorted with the cell's own period, and only 38 to 50% of the Hf and Zr that could have eight bonds keep them. That can halve its permittivity.", "r²SCAN+rVV10": 23.4, "LDA": 25.9}, {"member": "ZrO2", "note": "In every method the tetragonal cell has distorted with the cell's own period, and only 35 to 54% of the Hf and Zr that could have eight bonds keep them. That can halve its permittivity.", "r²SCAN+rVV10": 25.3, "r²SCAN": 24.6, "PBEsol": 28.1, "LDA": 26.2, "HSE06": 22.8}]}, {"quantity": "the monoclinic phase's mean static permittivity", "methods_and_checks": ["DFT, for one domain at 0 K, from structures that the learned potential PET-MAD proposed. Each functional has its own relaxations. Against measurements, the static permittivity of stress-free cells in r²SCAN+rVV10 had errors of −31 to +145% (8 values) in HfO2 and its alloys and −11 to +27% (6 values) in ZrO2 and its alloys."], "members": [{"member": "Hf0.5Zr0.5O2", "note": "In r²SCAN+rVV10 and r²SCAN the monoclinic cell lies 25 to 27% of the way from the pure phase to the tetragonal phase, so its permittivity can be far from an undistorted one's.", "r²SCAN+rVV10": 18.6, "r²SCAN": 18.5, "PBEsol": 18.6, "LDA": 18.0, "HSE06": 17.8}, {"member": "HfO2", "note": "In r²SCAN+rVV10, r²SCAN and HSE06 the monoclinic cell lies 25 to 26% of the way from the pure phase to the polar phase, so its permittivity can be far from an undistorted one's.", "r²SCAN+rVV10": 19.0, "r²SCAN": 20.2, "PBEsol": 18.9, "LDA": 18.1, "HSE06": 18.6}, {"member": "ZrO2", "note": "In r²SCAN+rVV10, r²SCAN and PBEsol the monoclinic cell lies 25 to 27% of the way from the pure phase to the polar phase, so its permittivity can be far from an undistorted one's. Of two searches for the stress-free monoclinic phase, before any neutral vacancy was added, the less distorted cell was kept, which lay 27% of the way to another phase or variant. The other, at 29%, was 6 meV per formula unit lower in r²SCAN+rVV10.", "r²SCAN+rVV10": 20.4, "r²SCAN": 20.6, "PBEsol": 20.7, "LDA": 19.3, "HSE06": 20.5}], "agreement": {"margin": 0.2, "all methods": {"on_each_member's_sign": {"agree": 3, "disagree": 0}, "on_each_pair's_order": {"agree": 2, "disagree": 0, "too_close_to_tell": 1}}, "r²SCAN against r²SCAN+rVV10": {"on_each_member's_sign": {"agree": 3, "disagree": 0}, "on_each_pair's_order": {"agree": 3, "disagree": 0}, "mean_difference": 0.433, "mean_absolute_difference_as_percent_of_the_mean_size": 2.6, "mean_absolute_difference_in_changes_between_members_as_percent_of_their_mean_size": 72.2}, "PBEsol against r²SCAN+rVV10": {"on_each_member's_sign": {"agree": 3, "disagree": 0}, "on_each_pair's_order": {"agree": 3, "disagree": 0}, "mean_difference": 0.0667, "mean_absolute_difference_as_percent_of_the_mean_size": 0.7, "mean_absolute_difference_in_changes_between_members_as_percent_of_their_mean_size": 22.2}, "LDA against r²SCAN+rVV10": {"on_each_member's_sign": {"agree": 3, "disagree": 0}, "on_each_pair's_order": {"agree": 2, "disagree": 0, "too_close_to_tell": 1}, "mean_difference": -0.867, "mean_absolute_difference_as_percent_of_the_mean_size": 4.5, "mean_absolute_difference_in_changes_between_members_as_percent_of_their_mean_size": 27.8}, "HSE06 against r²SCAN+rVV10": {"on_each_member's_sign": {"agree": 3, "disagree": 0}, "on_each_pair's_order": {"agree": 3, "disagree": 0}, "mean_difference": -0.367, "mean_absolute_difference_as_percent_of_the_mean_size": 2.2, "mean_absolute_difference_in_changes_between_members_as_percent_of_their_mean_size": 50.0}}}]}